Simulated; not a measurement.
{"molecule": "WO2(OMe)", "what": "The cross section and rate for the ionisation of methoxodioxotungsten by electrons, with its polarisability, in the gas", "formula": "CH3O3W", "ligands": {"OMe": "methoxo"}, "about": "Each species is calculated as one molecule in vacuum, in its lowest form found. Molecules are chosen to fill series, and some have never been made.", "series": ["The ions of MO2(OMe), in the gas", "The ions of WO2X, in the gas", "The ions of WOₙ(OMe), in the gas", "The ions of WO2(OMe)ₙ, in the gas"], "method": {"structure": "The lowest form found of the neutral, a doublet, from starts that the learned potential OrbMol-v2 proposed. It was relaxed in ωB97X-D3(BJ), in PySCF.", "cross_section": "The binary-encounter-Bethe (BEB) model of Kim and Rudd (Phys. Rev. A 50, 3954), a formula with no fitted constant, on the binding and kinetic energies of Hartree–Fock orbitals from PySCF 2.15.1. Those are in def2-TZVP. The level with the largest share (89%) of the orbital that ωB97X-D3(BJ)'s ion lacks is moved to ωB97M-V's vertical ionisation energy, as is any that lies above that, and the others keep Hartree–Fock's energies, which are often too deep. The rates depend strongly on those levels, so they're rougher than the peak. It's the total over all the ions that a collision gives, but leaves out excitation followed by autoionisation. Orbitals of like energies are listed together. Atoms beyond Ne have that basis uncontracted, and SBKJC core potentials, after Huo and Kim (Chem. Phys. Lett. 319, 576). Ionisation from those cores is left out.", "on_G₀W₀'s_levels": "The same sum, on ωB97X-D3(BJ)'s orbitals in that basis, with their binding energies from PySCF's G₀W₀ (density-fitted, by analytic continuation), and with no level moved. Each estimates a band of the photoelectron spectrum, without spin–orbit coupling, though beyond about 20 eV a real band often breaks up into satellites. Levels that DFT puts deeper than 40 eV only keep DFT's energies, and are marked so. A level's make-up is Löwdin's, in the free atoms' orbitals. Each spin has levels of its own, which only roughly stand for the ion's multiplets.", "dipole_and_polarisability": "ωB97M-V without its VV10 term, in PySCF, with all electrons in x2c-TZVPPall and diffuse functions. The polarisability is the electronic part alone, from the dipole in small static fields."}, "checks_against_measurements": ["On 1 measured peak cross section of a transition metal's compound, BEB on Hartree–Fock's levels is off by 0.30 Å² (2.0%), but that is too few to judge. BEB on G₀W₀'s levels is off by 9.7%.", "The rates, and the cross sections away from the peak, aren't checked.", "On 23 measured first photoelectron bands of transition metals' compounds (mostly closed shells), G₀W₀ is off by a mean of 0.25 eV (2.6%) and at most 0.7 eV, which passes the limit of 5% that was set beforehand. Their deeper levels aren't checked.", "On 16 measured polarisabilities (of hydrides, halides, three metallocenes and OsO4), ωB97M-V is off by a mean of 0.31 Å³ (3.6%), which passes the limit of 6% that was set beforehand, as do its trends. It had no case like this one, so this counts as unchecked."], "vertical_ionisation_energy_eV": {"ωB97M-V": 9.42, "PBE0-D3(BJ)": 9.37, "r²SCAN-D4": 9.3, "B2GP-PLYP-D3(BJ)": 9.1, "CCSD(T)": 9.22}, "Hartree–Fock_orbitals_[binding_eV,kinetic_eV,electrons]": [[10.8, 39.2, 1, "moved to the ionisation energy"], [12.5, 54.3, 2], [13.1, 56.3, 1], [13.3, 60.3, 2], [13.8, 52.2, 2], [14.2, 59.1, 1], [14.3, 49.6, 2], [14.7, 54.1, 1], [15.1, 53.7, 1], [15.8, 56.4, 2], [16.2, 56.2, 2], [18.1, 37.2, 2], [18.3, 41.0, 2], [19.0, 48.8, 2], [26.1, 44.2, 2], [33.2, 80.3, 2], [34.2, 82.5, 2], [37.4, 72.2, 2], [54.9, 51.4, 1], [56.6, 49.3, 2], [57.7, 49.4, 3], [97.0, 36.7, 2], [307.9, 436.0, 2], [560.1, 794.5, 6]], "BEB_cross_section_Å²": {"10 eV": 0.0379, "12 eV": 0.176, "15 eV": 0.734, "20 eV": 2.66, "30 eV": 5.97, "50 eV": 9.11, "70 eV": 10.2, "100 eV": 10.4, "200 eV": 8.89, "500 eV": 5.53, "1000 eV": 3.44}, "its_peak": {"eV": 92, "Å²": 10.4}, "BEB_rate_coefficient_for_Maxwellian_electrons_m³_per_s": {"kT = 2 eV": {"value": 1.3e-16, "with_the_methods'_highest_and_lowest_ionisation_energies": [1.3e-16, 1.5e-16]}, "kT = 3 eV": {"value": 1.2e-15, "with_the_methods'_highest_and_lowest_ionisation_energies": [1.2e-15, 1.3e-15]}, "kT = 5 eV": {"value": 9.6e-15, "with_the_methods'_highest_and_lowest_ionisation_energies": [9.6e-15, 9.9e-15]}, "kT = 10 eV": {"value": 5.8e-14, "with_the_methods'_highest_and_lowest_ionisation_energies": [5.8e-14, 5.9e-14]}}, "on_G₀W₀'s_levels": {"G₀W₀_levels_[binding_eV,kinetic_eV,electrons,make-up]": [[9.3, 36.4, 1, "49% W 5d, 29% W 6s"], [11.2, 64.7, 2, "98% O 2p"], [11.7, 61.4, 2, "82% O 2p"], [11.9, 56.5, 2, "81% O 2p"], [12.4, 59.5, 2, "78% O 2p"], [13.1, 51.6, 3, "57% O 2p, 26% W 5d"], [13.3, 52.2, 1, "61% O 2p, 35% W 5d"], [13.9, 55.7, 3, "60% O 2p, 22% W 5d"], [14.1, 54.4, 1, "61% O 2p, 26% W 5d"], [16.7, 36.9, 4, "41% C 2p, 32% O 2p"], [17.3, 50.6, 2, "48% O 2p, 24% C 2p"], [23.4, 46.5, 2, "37% C 2s, 29% H 1s"], [27.9, 83.1, 3, "82% O 2s"], [28.3, 81.4, 1, "80% O 2s"], [31.8, 72.4, 2, "67% O 2s"], [50.8, 49.9, 4, "97% W 5p", "DFT's"], [51.4, 49.4, 2, "94% W 5p", "DFT's"], [86.6, 37.2, 2, "97% W 5s", "DFT's"], [281.8, 435.6, 2, "99% C 1s", "DFT's"], [523.6, 793.9, 6, "100% O 1s", "DFT's"]], "BEB_cross_section_Å²": {"10 eV": 0.0476, "12 eV": 0.269, "15 eV": 1.45, "20 eV": 3.99, "30 eV": 7.75, "50 eV": 11.2, "70 eV": 12.2, "100 eV": 12.3, "200 eV": 10.3, "500 eV": 6.36, "1000 eV": 3.93}, "its_peak": {"eV": 86, "Å²": 12.4}, "BEB_rate_coefficient_for_Maxwellian_electrons_m³_per_s": {"kT = 2 eV": 2.2e-16, "kT = 3 eV": 2e-15, "kT = 5 eV": 1.4e-14, "kT = 10 eV": 7.8e-14}, "agreement": "Its first level, at 9.33 eV, is 1% below ωB97M-V's vertical ionisation energy without its spin–orbit shift. Its peak is 19% above that on Hartree–Fock's levels, and its rate at kT = 3 eV is 61% above theirs."}, "in_ωB97M-V": {"dipole_moment_D": 4.77, "mean_polarisability_Å³": 9.3}, "atoms_in_ωB97X-D3(BJ)_Å": "W 0.000 0.000 0.000; O -0.708 0.552 -1.452; O -1.010 0.247 1.353; C 2.927 0.606 0.979; O 1.843 0.165 0.182; H 3.354 1.506 0.533; H 2.594 0.820 1.997; H 3.684 -0.181 1.000", "run_times": ["ωB97X-D3(BJ) relaxations of a neutral species, with its vibrations, and its single points in four functionals and with spin–orbit coupling, and its ions at that structure, its Hartree–Fock orbitals and its dipole in small fields, in PySCF (8 atoms): 787 s on 8 vCPUs (AMD EPYC).", "ωB97X-D3(BJ) single points of a neutral and its cation, with the neutral's Hartree–Fock orbitals and G0W0 levels, in PySCF (8 atoms): 65 s on 4 vCPUs (Intel Xeon)."]}